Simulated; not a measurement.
{"formula": "Eu2RuH6", "space_group": "Fm-3m", "property": "Mössbauer parameters", "of": {"nucleus": "151Eu"}, "method": {"name": "r²SCAN", "program": "dft", "known_error": "In our tests its isomer shifts missed 26 measured ones by 1.3 mm/s on average, of a range of 14."}, "notes": ["The parameters are for atoms at rest. Velocities are for the γ ray of 21.54 keV.", "The isomer shift is against EuF₃, from the density at the nucleus by a straight line that is fitted to the measured shifts of 26 sites. It spreads the shifts of Eu(II) about half as widely again as they are measured. For Eu(III) it has held only in oxides and a fluoride. Beside Cl and Br, r²SCAN left that ion partly divalent, and its shift 4 mm/s too low.", "The remaining notes are on the crystal's structure and ground state.", "r²SCAN can make the volume of a compound of divalent Eu 5% too small.", "r²SCAN puts europium's filled 4f states too high, so the real gap may be much wider than r²SCAN's.", "r²SCAN can choose the wrong magnetic order, or give one to a crystal that really has none."], "values": {"sites": {"Eu": {"isomer_shift_mm_per_s": -11.0, "quadrupole_coupling_mm_per_s": 0}}}, "structure": {"cell": {"a": 7.469}, "sites": [["Eu", "8c", 0.25, 0.25, 0.25], ["Ru", "4a", 0, 0, 0], ["H", "24e", 0.2303, 0, 0]], "relaxed_in": "r²SCAN", "starting_structure": "a calculated one from the Materials Project"}, "ground_state": {"method": "r²SCAN", "program": "dft", "energy_above_hull_meV_per_atom": 0, "magnetic_order": "ferromagnetic"}, "notes_on_the_results": {"notes": ["No hyperfine field is given, since in our tests at Eu and Gd its contact part was 3 to 8 times the whole measured field."]}, "run_times": {"this_property": ["r²SCAN single point with electric field gradients (9 atoms, 8×8×8 k-mesh, spin-polarised): 19 s on 4 vCPUs (AMD EPYC)."]}}